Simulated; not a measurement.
{"formula": "MgCo3FeO8", "space_group": "C2/m", "property": "refractive index and optical absorption", "method": {"name": "r²SCAN+U by independent particles, moved to HSE06's gap, without excitons, local fields, phonons or spin–orbit coupling", "program": "dft", "known_error": "We have no test on magnets, and in our tests on 54 other crystals with direct gaps over 1.2 eV, it missed the refractive index measured below the gap by 3% on average."}, "notes": ["Those differ slightly, which adds to the error of any difference between the runs, and can by itself fail a check.", "In a magnet one shift for all transitions is crude, and those within an ion's own shell, which colour many such crystals, are missing.", "The onsets share the error of HSE06's gap. In our tests on 44 magnetic insulators of 3d metals, HSE06 missed the measured gap, mostly an edge of absorption, by 0.7 eV on average, and was usually too wide.", "The remaining notes are on the crystal's structure and ground state.", "In our tests on oxides, the gap in r²SCAN with a U missed measured ones by 0.5 eV on average, and was about as often too wide as too narrow.", "r²SCAN+U can choose the wrong magnetic order, or give one to a crystal that really has none."], "caution": "The crystal's structure or ground state is in some doubt; see the notes after the results.", "values": {"refractive_index_at_long_wavelengths": 2.41, "electronic_permittivity": 5.83, "refractive_index_at_589_nm": 2.62, "refractive_index_at_589_nm_by_polarisation": {"perpendicular to the ab plane": 2.25, "along a": 2.78, "along b": 2.83}, "birefringence_at_long_wavelengths": 0.445, "birefringence_at_589_nm": 0.583, "abbe_number": null, "onset_of_direct_absorption_at_1_per_μm_eV": 2.58, "onset_above_band_gap_eV": 0.07, "onset_of_direct_absorption_at_10_per_μm_eV": 2.91, "direct_absorption_at_589_nm_per_μm": 0, "efficiency_of_an_ideal_solar_cell_0.5_μm_thick_by_direct_absorption_percent": 10.6}, "structure": {"cell": {"a": 9.876, "b": 5.685, "c": 5.837, "beta": 123.64}, "sites": [["Mg", "2a", 0, 0, 0], ["Co", "2c", 0, 0, 0.5], ["Co", "4f", 0.25, 0.25, 0.5], ["Fe", "2d", 0, 0.5, 0.5], ["O", "4i", 0.2317, 0, 0.6902], ["O", "4i", 0.2542, 0, 0.2898], ["O", "8j", 0.0219, 0.2375, 0.292]], "relaxed_in": "r²SCAN+U (U = 2.3 eV on Co and 2.5 eV on Fe)", "starting_structure": "a calculated one from the Materials Project"}, "ground_state": {"method": "r²SCAN+U", "program": "dft", "energy_above_hull_meV_per_atom": 99, "magnetic_order": "antiferromagnetic", "kind_of_order_is_decided_in_this_method": false}, "notes_on_the_results": {"notes": ["Every transition is moved up by 1.08 eV, which makes the least direct gap 2.52 eV, as in HSE06. That is also its band gap, to within 0.02 eV.", "The transition across r²SCAN+U's least direct gap is weak: its Kane energy 2|p|²/m is 0.02 eV, as a mean over polarisations. That is summed over the 2 transitions within about 0.03 eV of the lowest. The first transition at that point whose mean Kane energy is 1 eV or more lies 2.59 eV higher.", "Some polarisation reaches 1 per μm at 2.52 eV, and at 2.86 eV all of them do, a spread of 0.35 eV. The first polarisation lies at 3° from a and the last nearly perpendicular to the ab plane, 84° apart.", "Up to 10 eV, the mean ε₂, smoothed by 0.1 eV, has peaks of 6.5 at 4.3 eV and 8.3 at 5.5 eV.", "The mean index rises by 0.2719 from 656 to 486 nm, for an Abbe number of 6.0, which doesn't count, since the crystal absorbs at or near those wavelengths.", "The mean indices, the absorption, its onsets and the efficiency are from n and k averaged over the three principal polarisations, whose permittivities are the eigenvalues of the complex tensor. The electronic permittivity is the mean of those eigenvalues in the static limit, and so needn't be the mean index squared.", "Sunlight (AM1.5G) offers 6.1 mA/cm² above the band gap of 2.50 eV, of which a film 500 nm thick on a mirror, with no reflection at its front, absorbs 5.2. With only the radiative loss of a perfect absorber with that gap, a film's efficiency would be 10.6%.", "The remaining notes are on the crystal's structure and ground state.", "The crystal's structure is within 0.1 Å of space group R-3m.", "The magnetic order is undecided, since the lowest states are too close to rank with confidence.", "The gap depends on the order: in r²SCAN+U, though by rougher runs, another state, with a net moment of 5.0 μB per formula unit, has a gap that is about 0.3 eV narrower."]}, "run_times": {"this_property": ["HSE06 single point with band energies (26 atoms, 24 k-points, bands at 6 k-points, spin-polarised): 2.4 min on 16 vCPUs (Intel Xeon).", "PBEsol+U single point (26 atoms, 12 k-points, spin-polarised): 21 s on 4 vCPUs (Intel Xeon).", "PBEsol+U single point (26 atoms, 12 k-points, spin-polarised): 10 s on 16 vCPUs (Intel Xeon).", "PBEsol+U search for the lowest filling of the orbitals (26 atoms, 12 k-points, spin-polarised, light settings): 2.9 min on 4 vCPUs (Intel Xeon).", "HSE06 single point with band energies (26 atoms, 24 k-points, bands at 6 k-points, spin-polarised): 11 min on 16 vCPUs (Intel Xeon).", "r²SCAN+U single point with independent-particle optics, 2 runs (26 atoms, 150 k-points, spin-polarised): 8.3 min (1 k-point for the optics, 72 empty bands) and 45 min (106 empty bands, k·p interpolation between the k-points) on 16 vCPUs (Intel Xeon).", "Together these used 18 vCPU-hours."]}}